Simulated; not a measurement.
{"formula": "Rb2KNpCl6", "space_group": "P2_1/c", "property": "Bader charges", "method": {"name": "r²SCAN+U (U = 1 eV on Np), with Bader's analysis of the density", "program": "our DFT code", "known_error": "In our tests on over 100 crystals, our DFT code's and VASP's mean charges of an element differed by 0.01 e in the median, and by about 0.3 e at most, in perchlorates, where our DFT code's match a calculation with all the electrons."}, "notes": ["A Bader charge is not an oxidation state: in a salt it's usually smaller, and in an alloy it also counts how the atoms share the space.", "Our own script averages the atoms' charges, and gives any maximum of the density on a bond between two like atoms of a non-metal or metalloid to those atoms.", "The values leave out spin–orbit coupling.", "The remaining notes are on the crystal's structure and ground state.", "The ground state's moments on neptunium are the spins alone, without the orbital moments that spin–orbit coupling brings. The real moments on neptunium, and their order, may be quite different, or they may vanish.", "With spin–orbit coupling a gap in r²SCAN+U is usually too narrow, so it needn't be nearer the real one than the gap without.", "r²SCAN+U can choose the wrong magnetic order, or give one to a crystal that really has none."], "caution": "The crystal's structure or ground state is in some doubt; see the notes after the results.", "values": {"mean_charges_e": {"Rb": 0.88, "K": 0.86, "Np": 2.11, "Cl": -0.79}, "mean_basin_volumes_Å3": {"Rb": 29.8, "K": 21.3, "Np": 21.0, "Cl": 38.3}}, "structure": {"cell": {"a": 7.634, "b": 8.166, "c": 13.452, "beta": 125.23}, "sites": [["Rb", "4e", 0.2762, 0.0733, 0.7498], ["K", "2a", 0, 0, 0], ["Np", "2d", 0.5, 0, 0.5], ["Cl", "4e", 0.149, 0.0463, 0.2645], ["Cl", "4e", 0.2671, 0.6853, 0.0565], ["Cl", "4e", 0.3854, 0.2162, 0.0612]], "relaxed_in": "r²SCAN+U (U = 1 eV on Np)", "starting_structure": "a calculated one from the Alexandria database"}, "ground_state": {"method": "r²SCAN+U", "program": "our DFT code", "energy_above_hull_meV_per_atom": 21, "magnetic_order": "ferromagnetic", "kind_of_order_is_decided_in_this_method": false}, "notes_on_the_results": {"notes": ["The basins leave out 3% of the cell, where the density is under 0.001 electrons per bohr³.", "The remaining notes are on the crystal's structure and ground state.", "The magnetic order is undecided, since the lowest states are too close to rank with confidence. The spins lie 7.6 Å or more apart and hardly couple, so they would be paramagnetic at all but the lowest temperatures."]}, "run_times": {"this_property": ["Our DFT code, r²SCAN+U single point with Bader charges (20 atoms, 72 k-points, spin-polarised): 56 s on 16 vCPUs (AMD EPYC)."]}}